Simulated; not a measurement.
{"formula": "CsTmCdTe3", "space_group": "Cmcm", "property": "surface energy and band edges", "of": {"face": "(0 1 1)", "termination": "Cd, with Te at 1.01 Å beneath it as cut"}, "method": {"name": "r²SCAN+rVV10 on a slab, with HSE06 for the band edges that are marked so", "program": "our DFT code", "known_error": "In our tests on ten faces, ionisation energies were on average 0.4 eV off in HSE06 and 0.8 in r²SCAN, and up to 1.1 and 1.7 too low (MgO), and seven faces' affinities 0.3 and 0.4 eV off on average, and up to 0.9 and 1.2; the surface energy is untested."}, "notes": ["The cut isn't flat, but goes round some atoms.", "The cut breaks 6.6 Cs–Te (3.92 to 4.02 Å), 2.2 Cd–Te (2.78 Å) and 2.2 Tm–Te (3.11 Å) bonds per nm², for the two new faces together.", "The band edges leave out the 4f levels of Tm, which may really lie in the gap and set the ionisation energy or the affinity.", "The slab is bare and stoichiometric. A learned potential (PET-OMat) chose its cut and starting positions, from which r²SCAN+rVV10 relaxed it, with its middle held. A reconstruction may have been missed.", "The remaining notes are on the crystal's structure and ground state.", "Tm is calculated as trivalent, with its 4f electrons held in the core, so their moment and levels are left out. Its PAW file is pslibrary's, regenerated with an added f projector that was set by agreement with VASP.", "Tm's empty 4f level may really lie below the conduction band, and narrow the gap.", "The gap in r²SCAN+rVV10 is typically 20 to 30% too narrow, by our tests.", "With spin–orbit coupling a gap in r²SCAN+rVV10 is usually too narrow, so it needn't be nearer the real one than the gap without.", "The ground state's values with spin–orbit coupling are our DFT code's without it, plus the changes that VASP finds in r²SCAN, since our DFT code can't add it with our PAW files that hold 4f electrons in the core."], "caution": "The crystal's structure or ground state is in some doubt; see the notes after the results.", "structure": {"cell": {"a": 4.453, "b": 16.736, "c": 11.683}, "sites": [["Cs", "4c", 0, 0.2509, 0.25], ["Tm", "4a", 0, 0, 0], ["Cd", "4c", 0, 0.5418, 0.25], ["Te", "4c", 0, 0.9363, 0.25], ["Te", "8f", 0, 0.3766, 0.5427]], "relaxed_in": "r²SCAN+rVV10", "starting_structure": "a measured one from the Crystallography Open Database", "slab": {"atoms": 60, "thickness_A": 23.9, "surface_cell": {"a": 4.45, "b": 20.41, "gamma": 90.0}}}, "values": {"surface_energy_J_per_m2": 0.42, "ionisation_energy_eV": 4.8, "electron_affinity_eV": 2.96, "ionisation_energy_hse06_eV": 4.96, "electron_affinity_hse06_eV": 2.76, "gap_at_face_eV": 1.84, "tensile_surface_stress_averaged_over_directions_N_per_m": 0.1, "outer_atoms_move_out_from_slab_middle_A": {"Cd": -0.29}}, "ground_state": {"method": "r²SCAN+rVV10", "program": "our DFT code", "energy_above_hull_meV_per_atom": 0, "magnetic_order_without_4f_moments": "none"}, "notes_on_the_results": {"notes": ["The values leave out spin–orbit coupling, which takes the crystal's gap from 1.84 to 1.59 eV, and can move both band edges.", "The remaining notes are on the crystal's structure and ground state.", "The ground state's band edges weren't searched for again with spin–orbit coupling, so its gap with that may be too wide."]}, "run_times": {"this_property": ["The learned potential PET-OMat, first guess at the structure, which DFT may not use (12 atoms): 10 s on 4 vCPUs (AMD EPYC).", "The learned potential PET-OMat, screening and relaxations of candidate slabs, 3 runs (at most 128 atoms): from 82 s (1 face) to 4.1 min (15 faces) on 16 vCPUs, summing to 7.1 min.", "Our DFT code, r²SCAN+rVV10 relaxation in a fixed cell (48 atoms, 4 k-points, cell with vacuum, 6 steps): 2.2 min on 16 vCPUs (Intel Xeon).", "Our DFT code, r²SCAN+rVV10 single point (48 atoms, 6 k-points, cell with vacuum): 68 s on 16 vCPUs (Intel Xeon).", "Our DFT code, r²SCAN+rVV10 single point (24 atoms, 18 k-points): 21 s on 4 vCPUs (Intel Xeon 6975P-C).", "Our DFT code, r²SCAN+rVV10 relaxation in a fixed cell, 5 runs (4 k-points, cell with vacuum): from 51 s (36 atoms, 7 steps) to 1.7 min (72 atoms, 5 steps) on 16 vCPUs (AMD EPYC), summing to 6.2 min.", "Our DFT code, r²SCAN+rVV10 single point, 12 runs: from 12 s (24 atoms, 24 k-points) to 3.3 min (36 atoms, 52 k-points, cell with vacuum) on 16 vCPUs (AMD EPYC), summing to 11 min.", "Our DFT code, r²SCAN+rVV10 single point, 2 runs (12 atoms): 19 s (30 k-points) and 19 s (40 k-points) on 4 vCPUs (AMD EPYC).", "Our DFT code, r²SCAN+rVV10 single point with band energies, 3 runs (cell with vacuum): from 1.9 min (60 atoms, 5 k-points, bands at 15 k-points) to 3.4 min (72 atoms, 6 k-points, bands at 17 k-points) on 16 vCPUs (AMD EPYC), summing to 8.3 min.", "Our DFT code, r²SCAN+rVV10 single point with band energies, 2 runs (12 atoms, bands at 1 k-point): 13 s (20 k-points) and 16 s (24 k-points) on 4 vCPUs (AMD EPYC).", "Our DFT code, HSE06 single point with band energies (12 atoms, 24 k-points, bands at 1 k-point): 2.4 min on 16 vCPUs (AMD EPYC).", "Our DFT code, HSE06 single point, 3 runs (cell with vacuum): from 15 min (36 atoms, 3 k-points) to 80 min (48 atoms, 2 k-points) on 32 vCPUs (AMD EPYC), summing to 2.5 h.", "Together these used 89 vCPU-hours.", "These runs were for 4 cuts of its faces together."]}}